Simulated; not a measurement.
{"formula": "Cs3In2Sb3", "space_group": "Cmcm", "property": "electric field gradients and quadrupole couplings", "method": {"name": "r²SCAN+rVV10", "program": "dft", "known_error": "In our tests on 74 crystals, 83 quadrupole couplings of various elements lay typically 10% from the measured ones, and within 25% four times in five, though small ones can be far off."}, "notes": ["The gradients are for atoms at rest. Vzz is the tensor's principal value of largest size. A coupling is the size of eQVzz/h, for the isotope's tabulated quadrupole moment Q (Stone, IAEA, INDC(NDS)-0833, 2021). A site's number counts its element's sites in the structure's order.", "Spin–orbit coupling is left out, which can move the gradients at and beside In and Sb. In our tests it moved some heavy elements' by next to nothing, and Bi's in Bi₂Se₃ by over half."], "caution": "Some of these results are doubtful; see the notes after them.", "structure": {"cell": {"a": 4.875, "b": 15.256, "c": 16.87}, "sites": [["Cs", "4c", 0, 0.1299, 0.25], ["Cs", "8f", 0, 0.442, 0.1101], ["In", "8f", 0, 0.2603, 0.5945], ["Sb", "4c", 0, 0.824, 0.25], ["Sb", "8f", 0, 0.1444, 0.0427]], "relaxed_in": "r²SCAN+rVV10", "starting_structure": "a calculated one from the Alexandria database"}, "values": {"sites": {"Cs1": {"Vzz_1e21_V_per_m2": -8.25, "asymmetry": 0.89, "isotope": "133Cs", "quadrupole_coupling_size_MHz": 0.684, "highest_NQR_line_MHz": 0.134}, "Cs2": {"Vzz_1e21_V_per_m2": 8.42, "asymmetry": 0.12, "isotope": "133Cs", "quadrupole_coupling_size_MHz": 0.699, "highest_NQR_line_MHz": 0.15}, "In": {"Vzz_1e21_V_per_m2": 3.39, "asymmetry": 0.75, "isotope": "115In", "quadrupole_coupling_size_MHz": 63.3, "highest_NQR_line_MHz": 10.1}, "Sb1": {"Vzz_1e21_V_per_m2": -40.4, "asymmetry": 0.52, "Vzz_axis": "along a", "isotope": "121Sb", "quadrupole_coupling_size_MHz": 531, "highest_NQR_line_MHz": 152}, "Sb2": {"Vzz_1e21_V_per_m2": -17.9, "asymmetry": 0.26, "Vzz_axis": "along b", "isotope": "121Sb", "quadrupole_coupling_size_MHz": 235, "highest_NQR_line_MHz": 69.5}}}, "ground_state": {"method": "r²SCAN+rVV10", "program": "dft", "energy_above_hull_meV_per_atom": 27, "magnetic_order": "none"}, "notes_on_the_results": {"notes": ["By Löwdin's projections, Sb1's p orbital along the axis of Vzz holds 1.47 electrons, and the two across it 1.09 each on average; Sb2's p orbital along the axis of Vzz holds 1.33 electrons, and the two across it 1.11 each on average. These counts move charge from anions to cations, so they compare only between sites with like neighbours, and to about 0.03 electron. In our tests such counts followed large changes of a gradient, but not always those of about 10%.", "Where the asymmetry is near 1, Vzz's sign and axis say little.", "The remaining notes are on the crystal's structure and ground state.", "In r²SCAN+rVV10, a gap as narrow as this crystal's is often half the real one, or less."]}, "run_times": {"this_property": ["r²SCAN+rVV10 single point with electric field gradients (16 atoms, 80 k-points): 8 s on 16 vCPUs (AMD EPYC).", "r²SCAN+rVV10 single point (16 atoms, 80 k-points): 20 s on 16 vCPUs (Intel Xeon).", "Together these used 7.5 vCPU-minutes."]}}